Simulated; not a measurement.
{"layers_of": "SiF", "formula": "SiF", "series": "Only the coverage changes.", "face": "CoSi₂(111)", "about": "Part of a network of reactions for the thermal atomic layer deposition of CoSi2 on itself. The slab was cut from the crystal at rev-vdW-DF2's lattice (a = 5.349 Å), and is 10.7 Å thick, with its lowest 50% of atoms held and Si outermost. In rev-vdW-DF2 it had the lowest surface energy of 18 endings of 9 low-index faces that aren't polar, each in its smallest cell, at chemical potentials midway between those of the film's equilibria with its two neighbouring solids. In rev-vdW-DF2's tests of this slab with Cl, CO and an adatom, a finer k-mesh than the energies' moved an energy of adsorption by up to 0.02 eV (1.6%), a wider cell (where the site was the same) by 0.01 eV (1.2%), and more held layers by 0.09 eV (7.5%), where the percentages are of those energies' mean size.", "method": "Plane-wave PAW DFT in our DFT code. rev-vdW-DF2 made the structures and vibrations, from starts that learned potentials proposed, and r²SCAN+rVV10, optB88-vdW and RPBE are single points on those structures. optB88-vdW is close kin to rev-vdW-DF2, so their agreement shows little. RPBE has no dispersion, so it binds large fragments too weakly, to the slab and to each other. A star marks what is adsorbed. Energies are electronic, with no zero-point energy unless they say so. PET-MAD ran with D3 dispersion. The slab is Co36Si72, with its lowest 54 atoms held, in a cell of 1.12 nm² by 27.5 Å, with a dipole correction. Its k-mesh is 2×2 shifted for structures and 3×3 shifted for energies, which are extrapolated from a Gaussian smearing of 0.2 eV. Each energy had a search for lower electronic states. rev-vdW-DF2's also tested for a magnet, and the other methods have spin only where it found one. Each layer is the lowest that was found with every copy whole and touching the slab, and with no atom of the slab over about 1.8 Å from its site. It has to repeat with the cell, so an order that doesn't fit is missed. Copies may not come within bonding distance, of about 1.25 single bonds, except by metal, Si or B atoms, or as bare P. Nothing here tests a layer against breaking up, or against a compound of the film.", "known_errors": ["Against 9 binding energies of H, O and small molecules on Ru, Rh and Ir, derived from measurements, the mean absolute error was 0.33 eV (29% of the mean size) in rev-vdW-DF2, 0.49 (43%) in r²SCAN+rVV10, 0.33 (29%) in optB88-vdW and 0.29 (25%) in RPBE. In rev-vdW-DF2, all of them were too strong. RPBE's error is mostly that of NH₃ and two alkanes, which it binds too weakly or not at all. In rev-vdW-DF2, 7 differences between them of over 0.2 eV (0.61 on average) were 25% off, and 100% had the right sign. So rev-vdW-DF2 missed our pass mark (0.2 eV and 25%, with differences under 50% off and 85% right in sign). Trends between faces are barely tested. No measured case had a halogen, a precursor or a large ligand, or was on Mo or a compound.", "Against the 7 densest layers seen in vacuum on Ru and Rh, the mean absolute error was 0.10 of a layer (17% of the mean size) in rev-vdW-DF2, 0.14 (23%) in r²SCAN+rVV10, 0.10 (17%) in optB88-vdW and 0.08 (14%) in RPBE. Ours end where one more molecule binds by under 30 kT, partly at assumed temperatures, and Cl's and Br's were 56% and 31% too dense in rev-vdW-DF2, though slow sticking may limit the measured ones. Against 2 measured falls of binding with coverage on Ru, the mean absolute error was 0.18 eV (41% of the mean size) in rev-vdW-DF2, 0.15 (34%) in r²SCAN+rVV10, 0.18 (40%) in optB88-vdW and 0.07 (16%) in RPBE. So rev-vdW-DF2 met our pass mark (20% in the layers, and 0.2 eV and 50% in the falls). No measured case was of a large ligand, or on Mo or a compound.", "For 42 random fragments and faces, a search twice as long from another seed differed by 0.010 eV a copy on average over 216 counts (4% of their mean change with coverage), and 0.24 at worst, where no atom of the slab had moved by over 0.8 Å. Where one had, it was 0.037 eV a copy on average over 69 counts (11% of their mean change with coverage), and 0.23 at worst.", "In 54 random cases with no spin in the narrower cells, VASP's r²SCAN+rVV10 gave the changes in a copy's mean energy with coverage within 0.011 eV of this program's on average (2.4% of their mean size), and 0.05 eV at worst."], "search": "At each count the learned potential PET-MAD began 64 to 96 relaxations, of ordered and random arrangements and of changes to the lowest. Another learned potential also ranked the lowest, with short anneals. DFT relaxed up to 4 of each count, and a lower one may exist.", "reaction": "HF(g) + SiH4(g) → SiF* + 2.5 H2(g)", "how_to_read": "A further copy's energy is the mean for those added since the row before. Structures have z from the clean slab's highest atom. Only the last listed copy vibrates, with everything else still, and it needn't be a typical one.", "clean_face_in_rev-vdW-DF2": {"sides_Å": [[11.35, 0.0], [-5.67, 9.83]], "repeats_of_its_smallest_cell": 9, "work_function_eV": 5.15, "highest_atoms_Å": "Si 0.03 2.17 -1.44; Si -1.86 5.44 -1.44; Si -3.75 8.72 -1.44; Si 3.81 2.17 -1.44; Si 1.92 5.44 -1.44; Si 0.03 8.72 -1.44; Si 7.59 2.17 -1.44; Si 5.70 5.44 -1.44; Si 3.81 8.72 -1.44; Co 1.92 1.08 -0.68; Co 0.03 4.35 -0.68; Co -1.86 7.63 -0.68; Co 5.70 1.08 -0.68; Co 3.81 4.35 -0.68; Co 1.92 7.63 -0.68; Co 9.48 1.08 -0.68; Co 7.59 4.35 -0.68; Co 5.70 7.63 -0.68; Si 11.37 -0.01 0.00; Si 9.48 3.26 0.00; Si 7.59 6.54 0.00; Si 3.80 -0.01 0.00; Si 1.91 3.26 0.00; Si 0.02 6.54 0.00; Si 7.59 -0.01 0.00; Si 5.70 3.26 0.00; Si 3.80 6.54 0.00"}, "layers": [{"copies": 1, "per_nm²": 0.9, "each_further_copy_eV": {"rev-vdW-DF2": -1.73, "r²SCAN+rVV10": -2.09, "optB88-vdW": -1.57, "RPBE": -1.5, "range": "0.59 eV, 34% of their mean size (0.52 eV without RPBE)", "signs": "agree"}, "in_rev-vdW-DF2": {"copies_by_their_bonds": {"Si to 3 Co and 4 Si": 1}, "bonds_to_the_slab_Å": {"Si–Co": "2.49", "Si–Si": "2.46 to 2.48"}, "mean_bader_charge_e": 0.16, "work_function_eV": 5.26, "largest_move_of_a_slab_atom_Å": 0.21, "the_last_copy's_wavenumbers_cm-1": "132 132 218 244 246 824", "structure_Å": "F 1.88 -1.09 2.46; Si 1.89 -1.09 0.85"}}, {"copies": 4, "per_nm²": 3.6, "each_further_copy_eV": {"rev-vdW-DF2": -1.79, "r²SCAN+rVV10": -1.91, "optB88-vdW": -1.75, "RPBE": -1.33, "range": "0.58 eV, 34% of their mean size (0.16 eV without RPBE)", "signs": "agree"}, "mean_of_all_copies_eV": {"rev-vdW-DF2": -1.77, "r²SCAN+rVV10": -1.96, "optB88-vdW": -1.7, "RPBE": -1.37}, "in_rev-vdW-DF2": {"copies_by_their_bonds": {"Si to 1 Co and 2 Si": 4}, "bonds_to_the_slab_Å": {"Si–Co": "2.25 to 2.28", "Si–Si": "2.39 to 2.55"}, "to_the_nearest_other_copy_Å": "2.37 to 2.38", "contacts_of_bonding_length_between_copies": {"Si–Si": 2}, "mean_bader_charge_e": 0.07, "work_function_eV": 5.53, "largest_move_of_a_slab_atom_Å": 0.16, "the_last_copy's_wavenumbers_cm-1": "99 131 213 245 335 848", "structure_Å": "F 3.79 4.33 2.92; Si 3.07 4.78 1.55; F 11.26 4.38 2.89; Si 11.36 3.56 1.50; F 9.53 1.00 2.88; Si 10.23 1.46 1.51; F 1.86 7.68 2.90; Si 1.88 6.83 1.54"}}, {"copies": 6, "per_nm²": 5.4, "each_further_copy_eV": {"rev-vdW-DF2": -1.69, "r²SCAN+rVV10": -1.86, "optB88-vdW": -1.63, "RPBE": -1.26, "range": "0.60 eV, 37% of their mean size (0.23 eV without RPBE)", "signs": "agree"}, "mean_of_all_copies_eV": {"rev-vdW-DF2": -1.74, "r²SCAN+rVV10": -1.93, "optB88-vdW": -1.68, "RPBE": -1.33}, "in_rev-vdW-DF2": {"copies_by_their_bonds": {"Si to 1 Co and 2 Si": 6}, "bonds_to_the_slab_Å": {"Si–Co": "2.26 to 2.31", "Si–Si": "2.40 to 2.56"}, "to_the_nearest_other_copy_Å": "2.37 to 2.38", "contacts_of_bonding_length_between_copies": {"Si–Si": 3}, "mean_bader_charge_e": 0.07, "work_function_eV": 5.65, "largest_move_of_a_slab_atom_Å": 0.16, "the_last_copy's_wavenumbers_cm-1": "96 131 214 248 340 848", "structure_Å": "F 1.82 7.66 2.89; Si 1.90 6.84 1.51; F 5.74 1.21 2.90; Si 5.00 1.58 1.52; F 0.04 4.30 2.91; Si 0.74 4.77 1.54; F 1.87 1.15 2.89; Si 2.63 1.56 1.53; F 9.44 1.15 2.90; Si 9.44 0.27 1.56; F 5.71 7.60 2.91; Si 4.96 8.04 1.55"}}, {"copies": 9, "per_nm²": 8.1, "each_further_copy_eV": {"rev-vdW-DF2": -1.62, "r²SCAN+rVV10": -1.87, "optB88-vdW": -1.52, "RPBE": -1.13, "range": "0.74 eV, 48% of their mean size (0.35 eV without RPBE)", "signs": "agree"}, "mean_of_all_copies_eV": {"rev-vdW-DF2": -1.7, "r²SCAN+rVV10": -1.91, "optB88-vdW": -1.63, "RPBE": -1.27}, "in_rev-vdW-DF2": {"copies_by_their_bonds": {"Si to 1 Co and 2 Si": 9}, "bonds_to_the_slab_Å": {"Si–Co": "2.21 to 2.31", "Si–Si": "2.36 to 2.55"}, "to_the_nearest_other_copy_Å": "2.37 to 2.52", "contacts_of_bonding_length_between_copies": {"Si–Si": 6}, "mean_bader_charge_e": 0.07, "work_function_eV": 5.76, "largest_move_of_a_slab_atom_Å": 0.14, "the_last_copy's_wavenumbers_cm-1": "117 141 237 252 301 853", "structure_Å": "F 1.76 7.69 2.90; Si 1.91 6.84 1.53; F 7.45 4.33 2.85; Si 8.28 4.73 1.53; F 5.72 1.10 2.94; Si 5.10 1.45 1.51; F 0.04 4.26 2.90; Si 0.67 4.82 1.52; F 1.92 1.10 2.93; Si 2.59 1.44 1.51; F 9.43 1.16 2.90; Si 9.42 0.28 1.56; F -1.95 7.73 2.87; Si -1.96 6.84 1.53; F 5.76 7.63 2.88; Si 4.95 8.06 1.55; F 3.91 4.36 2.92; Si 3.85 3.64 1.49"}}, {"copies": 10, "per_nm²": 9.0, "each_further_copy_eV": {"rev-vdW-DF2": -0.78, "r²SCAN+rVV10": -0.63, "optB88-vdW": -0.87, "RPBE": -0.11, "range": "0.76 eV, 127% of their mean size (0.24 eV without RPBE)", "signs": "agree"}, "mean_of_all_copies_eV": {"rev-vdW-DF2": -1.61, "r²SCAN+rVV10": -1.78, "optB88-vdW": -1.55, "RPBE": -1.15}, "in_rev-vdW-DF2": {"copies_by_their_bonds": {"Si to 1 Co and 2 Si": 8, "Si to 1 Co and 1 Si": 1, "Si to 1 Si": 1}, "bonds_to_the_slab_Å": {"Si–Co": "2.27 to 2.39", "Si–Si": "2.35 to 2.90"}, "to_the_nearest_other_copy_Å": "2.32 to 2.57", "contacts_of_bonding_length_between_copies": {"Si–Si": 8}, "mean_bader_charge_e": 0.06, "work_function_eV": 5.96, "largest_move_of_a_slab_atom_Å": 0.17, "the_last_copy_is_bonded": "Si to 1 Si", "the_last_copy's_wavenumbers_cm-1": "104 108 209 323 347 839", "structure_Å": "F 9.46 1.28 2.86; Si 9.44 0.35 1.55; F 7.45 4.29 2.86; Si 8.25 4.72 1.54; F -2.00 7.62 2.94; Si -1.93 6.78 1.58; F 0.58 8.49 2.57; Si 1.93 8.23 1.70; F 6.58 8.25 2.66; Si 5.31 8.12 1.66; F -0.01 4.15 2.88; Si 0.71 4.70 1.54; F 5.73 1.31 2.90; Si 4.96 1.60 1.53; F 1.80 1.12 2.87; Si 2.59 1.47 1.51; F 3.72 3.90 2.88; Si 3.11 4.84 1.68; F 3.65 6.87 4.37; Si 3.55 6.95 2.76"}}, {"copies": 11, "per_nm²": 9.9, "each_further_copy_eV": {"rev-vdW-DF2": -0.65, "r²SCAN+rVV10": -0.66, "optB88-vdW": -0.72, "RPBE": 0.15, "range": "0.87 eV, 160% of their mean size (0.07 eV without RPBE)", "signs": "differ, but only by RPBE's"}, "mean_of_all_copies_eV": {"rev-vdW-DF2": -1.52, "r²SCAN+rVV10": -1.68, "optB88-vdW": -1.48, "RPBE": -1.03}, "in_rev-vdW-DF2": {"copies_by_their_bonds": {"Si to 1 Co and 2 Si": 7, "Si to 1 Co and 1 Si": 2, "Si to 1 Si": 2}, "bonds_to_the_slab_Å": {"Si–Co": "2.26 to 2.35", "Si–Si": "2.31 to 2.90"}, "to_the_nearest_other_copy_Å": "2.30 to 2.57", "contacts_of_bonding_length_between_copies": {"Si–Si": 9}, "mean_bader_charge_e": 0.07, "work_function_eV": 5.98, "largest_move_of_a_slab_atom_Å": 0.21, "the_last_copy_is_bonded": "Si to 1 Co and 2 Si", "the_last_copy's_wavenumbers_cm-1": "121 178 201 278 314 757", "structure_Å": "F 7.56 4.27 2.89; Si 6.82 4.73 1.53; F 6.88 1.49 2.65; Si 5.64 1.49 1.61; F 0.53 1.67 2.61; Si 1.82 1.67 1.62; F 3.69 0.14 4.02; Si 3.68 0.65 2.51; F 0.13 4.42 2.87; Si -0.71 4.71 1.53; F 6.85 8.54 2.57; Si 5.52 8.18 1.68; F 0.87 8.33 2.59; Si 2.18 8.07 1.64; F 9.40 1.07 2.94; Si 9.44 0.27 1.55; F -1.88 7.51 2.95; Si -1.92 6.73 1.55; F 3.86 6.86 4.39; Si 3.90 6.90 2.78; F 3.87 3.78 2.87; Si 4.40 4.80 1.70"}}, {"copies": 13, "per_nm²": 11.7, "each_further_copy_eV": {"rev-vdW-DF2": -0.44, "r²SCAN+rVV10": -0.37, "optB88-vdW": -0.5, "RPBE": 0.3, "range": "0.80 eV, 199% of their mean size (0.13 eV without RPBE)", "signs": "differ, but only by RPBE's"}, "mean_of_all_copies_eV": {"rev-vdW-DF2": -1.36, "r²SCAN+rVV10": -1.48, "optB88-vdW": -1.33, "RPBE": -0.83}, "in_rev-vdW-DF2": {"copies_by_their_bonds": {"Si to 1 Co and 2 Si": 7, "Si to 1 Si": 6}, "bonds_to_the_slab_Å": {"Si–Co": "2.23 to 2.33", "Si–Si": "2.33 to 2.88"}, "to_the_nearest_other_copy_Å": "2.27 to 2.46", "contacts_of_bonding_length_between_copies": {"Si–Si": 13}, "mean_bader_charge_e": 0.06, "work_function_eV": 6.4, "largest_move_of_a_slab_atom_Å": 0.23, "the_last_copy_is_bonded": "Si to 1 Co and 2 Si", "the_last_copy's_wavenumbers_cm-1": "159 168 215 277 306 802", "structure_Å": "F 6.14 2.83 3.61; Si 6.14 1.98 2.22; F 7.56 4.89 2.93; Si 6.74 5.00 1.55; F 1.36 1.58 2.95; Si 2.28 1.61 1.61; F 1.27 5.30 2.46; Si -0.08 4.82 1.65; F 4.05 -0.04 3.74; Si 4.28 0.65 2.31; F 0.67 7.87 2.51; Si 2.01 8.02 1.58; F 7.13 8.51 2.47; Si 5.97 7.73 1.64; F 10.72 0.03 3.66; Si 10.30 0.77 2.26; F 7.70 0.08 3.93; Si 7.99 0.52 2.38; F -1.92 7.34 2.94; Si -1.73 6.63 1.53; F -2.03 3.25 3.87; Si -1.28 3.06 2.45; F 3.82 6.88 4.23; Si 3.97 7.08 2.64; F 3.73 4.00 2.88; Si 4.32 4.84 1.62"}}, {"copies": 14, "per_nm²": 12.6, "each_further_copy_eV": {"rev-vdW-DF2": 0.75, "r²SCAN+rVV10": 0.47, "optB88-vdW": 0.97, "RPBE": 1.17, "range": "0.70 eV, 83% of their mean size (0.50 eV without RPBE)", "signs": "agree"}, "mean_of_all_copies_eV": {"rev-vdW-DF2": -1.21, "r²SCAN+rVV10": -1.34, "optB88-vdW": -1.16, "RPBE": -0.68}, "in_rev-vdW-DF2": {"copies_by_their_bonds": {"Si to 1 Si": 6, "Si to 1 Co and 2 Si": 6, "Si to 3 Co and 4 Si": 2}, "bonds_to_the_slab_Å": {"Si–Co": "2.20 to 2.53", "Si–Si": "2.34 to 2.77"}, "to_the_nearest_other_copy_Å": "2.31 to 2.60", "contacts_of_bonding_length_between_copies": {"Si–Si": 10}, "mean_bader_charge_e": 0.09, "work_function_eV": 6.46, "largest_move_of_a_slab_atom_Å": 0.56, "the_last_copy_is_bonded": "Si to 1 Co and 2 Si", "the_last_copy's_wavenumbers_cm-1": "135 180 229 233 371 879", "structure_Å": "F -1.87 9.56 3.85; Si -2.70 9.25 2.51; F 1.81 5.53 2.40; Si 1.69 5.44 0.78; F 7.46 4.11 2.94; Si 6.93 4.69 1.53; F 0.23 -0.02 4.00; Si 0.87 0.46 2.59; F -3.72 6.56 3.98; Si -3.10 6.97 2.54; F 5.49 7.47 2.95; Si 4.89 7.97 1.54; F 1.84 8.19 3.03; Si 2.57 8.29 1.62; F -0.24 6.71 3.85; Si -0.93 6.16 2.50; F -1.74 3.46 4.02; Si -1.07 3.83 2.59; F 9.39 0.95 2.93; Si 8.82 1.41 1.49; F 1.78 3.24 3.97; Si 0.98 2.77 2.66; F 3.76 2.12 2.41; Si 3.66 2.03 0.78; F 6.02 1.05 3.06; Si 6.51 1.55 1.62; F 4.14 4.70 3.20; Si 4.63 4.98 1.71"}}, {"copies": 15, "per_nm²": 13.5, "mean_of_all_copies_eV": {"rev-vdW-DF2": -1.11, "r²SCAN+rVV10": -1.23, "optB88-vdW": -1.07, "RPBE": -0.56}, "in_rev-vdW-DF2": {"copies_by_their_bonds": {"Si to 1 Co and 2 Si": 6, "Si to 1 Si": 5, "Si to 2 Co and 3 Si": 1, "Si to 1 Co and 1 Si": 1, "no bond to the slab": 1, "Si to 3 Co and 4 Si": 1}, "bonds_to_the_slab_Å": {"Si–Co": "2.19 to 2.46", "Si–Si": "2.28 to 2.77"}, "to_the_nearest_other_copy_Å": "2.31 to 2.58", "contacts_of_bonding_length_between_copies": {"Si–Si": 15}, "mean_bader_charge_e": 0.08, "work_function_eV": 6.6, "largest_move_of_a_slab_atom_Å": 1.42, "the_last_copy_is_bonded": "Si to 1 Si", "the_last_copy's_wavenumbers_cm-1": "148 177 196 348 397 803", "structure_Å": "F -1.90 7.45 2.95; Si -1.24 7.85 1.54; F 5.53 3.37 4.02; Si 4.95 3.81 2.57; F 0.08 2.14 2.12; Si 1.06 2.41 0.82; F 1.48 8.91 3.36; Si 0.95 8.61 1.88; F 7.28 6.62 3.86; Si 6.62 7.08 2.45; F 4.38 6.31 4.49; Si 4.55 6.07 2.90; F 1.41 6.40 3.38; Si 2.35 6.29 2.07; F -0.30 4.52 3.09; Si -0.80 4.94 1.64; F 7.65 4.21 2.91; Si 8.25 4.64 1.48; F 3.90 8.80 2.48; Si 3.93 8.70 0.84; F 9.16 1.52 3.13; Si 8.65 1.75 1.64; F 5.62 1.12 2.89; Si 6.34 1.47 1.48; F 2.11 3.22 3.98; Si 2.84 2.81 2.61; F -5.49 9.87 3.88; Si -4.83 9.40 2.49; F 3.60 0.07 3.93; Si 2.98 0.48 2.48"}}], "denser_layers": "With 16 copies PET-MAD's relaxations left no such layer: a copy broke up (26 starts); a copy rose out of contact with the slab (5 starts); one of the slab's atoms left its site (1 start). DFT didn't try that count. So the last row is where the search ended, and a real layer may saturate before or after it.", "unevenness": "In rev-vdW-DF2 these counts lie above patches of a thinner and a denser layer: 14 (0.27 eV a cell). Either the copies gather into islands, or the denser layer rebuilds the face, or the cell or the search missed a lower arrangement.", "lower_structures": ["In rev-vdW-DF2, with 14 in the cell, a start in which a copy broke up ended 1.27 eV a cell lower, so that layer is at best metastable.", "In rev-vdW-DF2, with 15 in the cell, a start in which a copy rose out of contact with the slab ended 0.65 eV a cell lower, so that layer is at best metastable."], "whether_the_methods_agree_on_further_copies": {"margin_eV": 0.05, "on_each_member's_sign": {"agree": 6, "disagree": 2}, "on_each_pair's_order": {"agree": 22, "disagree": 2, "too_close_to_tell": 4}}, "doubts": ["Some of these results are doubtful; see the notes after them."], "notes_on_the_results": {"doubts": ["With 15 in the cell, atoms of the slab move by up to 1.4 Å, which the listed structures don't show. So those energies include a lifting of atoms or a rebuilding of the face, which wasn't searched for itself. They can lie several eV a cell above the lowest, so no further copy's energy is listed between such a row and the next."]}, "run_times": ["a search for a fragment's layers with the learned potential PET-MAD (144 atoms): 6,295 s on 16 vCPUs (AMD EPYC).", "anneals by molecular dynamics, and relaxations with a learned potential, and not DFT, 9 runs (110 to 138 atoms): 73 to 114 s each on one shared H100.", "relaxations with a learned potential, and not DFT, 9 runs (110 to 138 atoms): 1 s each on one shared H100.", "rev-vdW-DF2 relaxation of a slab in our DFT code, 33 runs (108 to 138 atoms): 32 to 579 s each on 16 vCPUs (AMD EPYC, Intel Xeon).", "rev-vdW-DF2 single point on a slab in our DFT code, with a search for lower electronic states, 11 runs (108 to 138 atoms): 19 to 565 s each on 16 vCPUs (AMD EPYC, Intel Xeon).", "r²SCAN+rVV10 single point on a slab in our DFT code, with a search for lower electronic states, 10 runs (108 to 138 atoms): 115 to 362 s each on 16 vCPUs (AMD EPYC).", "optB88-vdW single point on a slab in our DFT code, with a search for lower electronic states, 10 runs (108 to 138 atoms): 45 to 109 s each on 16 vCPUs (AMD EPYC, Intel Xeon).", "RPBE single point on a slab in our DFT code, with a search for lower electronic states, 10 runs (108 to 138 atoms): 34 to 101 s each on 16 vCPUs (AMD EPYC).", "rev-vdW-DF2 force constants of an adsorbate by finite differences in our DFT code, 9 runs (110 to 138 atoms): 177 to 304 s each on 16 vCPUs (AMD EPYC)."]}